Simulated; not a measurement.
{"material": "amorphous Pr₁O₀.₉₁N₀.₃₉ on Si", "family": "amorphous insulators on silicon, germanium and other cubic channels", "design": {"channel": "Si", "host": "Pr", "guest": null, "share": 0.4, "nitrogen": 0.3}, "what": "one periodic stack of amorphous Pr₁O₀.₉₁N₀.₃₉ and Si(001), with two interfaces", "formula": "Pr46N22O52Si88", "method": "A stack is periodic, with two abrupt interfaces on Si(001), and has no native oxide, interlayer, hydrogen or fixed charge. The insulator has just enough extra anions to take the electrons of the faces' cut bonds. The insulator was melted and quenched between the faces by the learned potential PET-MAD, with every mass set to 25 u, under restraints that keep the channel whole, its back bonds free of anions, the anions apart and the film unpolarised. Then r²SCAN relaxed it for up to about eight steps at one k-point, with the channel's inner planes held, and lined up the two sides by the potentials at their atoms. The insulator's edges are medians over 6 cells of the glass alone, which PET-MAD quenched and r²SCAN relaxed. They are from PBE0 with 1/ε∞ of exact exchange, in one snapshot of PET-MAD's zero-point and 300 K vibrations. The channel's edges are HSE06's at r²SCAN's lattice, with the valence edge raised as spin–orbit coupling raises r²SCAN's. The code is our DFT code, but for the channel's lattice and spin–orbit shift and the glass's ε∞, which are VASP's.", "check_against_measurements": {"summary": "This method failed its check, against internal photoemission from one group on 12 channels and photoemission from seven groups on silicon. Between channels, a change in the insulator's conduction edge over the channel's valence edge was 0.68 eV off (root mean square), where 0.5 was allowed and predicting no change gives 0.70. A change of insulator was 0.69 eV off for electrons, against 0.64, and 0.87 for holes, against 0.92. Without silica, both were about twice as far off as predicting no change. Against internal photoemission, the conduction edges of insulators other than silica lay 0.5 eV too low on silicon, on average, and 0.5 eV too high on germanium. Barriers for holes were 0.7 eV too high on average, and Al₂O₃'s and HfO₂'s on silicon 0.9 to 2.3 eV too high. Nine of the alloy channels weren't compared, SiGe among them. The channel's gap, which the barrier for electrons subtracts, is unchecked, as are the density, the permittivity and the bonds.", "properties": {}}, "known_limit": "Where our DFT code holds a lanthanide's 4f shell in the core, it uses pslibrary's PAW files with an added f projector. That projector was set by agreement with VASP, so a repeat in VASP isn't wholly independent.", "caveats": ["The potential feels no long-range field, and it sets where the ions near the interface end up, and so the interface's dipole. Melting eight pairs again in r²SCAN moved their mean barriers by up to 0.7 eV, and the standard errors leave that out.", "A stack has a gap if r²SCAN gives it over 0.3 eV at its one k-point. The others are averaged in, and the mean is unsound if they are the majority.", "The learned potential treated Pr as La. DFT has Pr with its 4f shell in the core, so the edges leave out any 4f levels.", "By our own rule, a cell is partly crystallised if its cations' strongest Bragg peak is over half a perfect crystal's. Glassy ones have 0.15 to 0.4 of it, and some lie between.", "The hybrid's gaps of these glasses can miss those of real films by about 2 eV either way. Silica's is 9.9 eV against a measured 8.9 (Afanas'ev and Stesmans, 2000)."], "this_stack": {"electron_barrier_ev": 1.322, "hole_barrier_ev": 0.463, "r2scan_gap_at_one_k_point_ev": 0.042}, "mean_of_all_stacks": {"electron_barrier_ev": 0.699, "hole_barrier_ev": 1.082, "percent_with_a_gap": 60.0}, "partly_crystallised": false, "strongest_bragg_peak_of_the_cations": 0.239, "mean_atom_of_the_channel_faces": {"bonds_to_insulator_anions": 1.75, "bonds_to_insulator_cations": 0.0, "bonds_along_the_face": 0.25, "share_with_under_four_bonds": 0.0}, "largest_force_left_ev_angstrom": 0.423, "quench_ps": 13.8, "structure_from_learned_potential": {"lattice_angstrom": [[10.88, 0.0, 0.0], [0.0, 10.88, 0.0], [0.0, 0.0, 34.808]], "sites_fractional": [["Si", 0.0318, 0.0327, 0.3881], ["Si", 0.2426, 0.2344, 0.3884], ["Si", 0.9726, 0.4636, 0.3978], ["Si", 0.2614, 0.7716, 0.3855], ["Si", 0.4737, 0.976, 0.3976], ["Si", 0.7724, 0.2666, 0.3901], ["Si", 0.541, 0.5441, 0.3877], ["Si", 0.6974, 0.709, 0.3931], ["Si", 0.1226, 0.3773, 0.3534], ["Si", 0.3838, 0.122, 0.3522], ["Si", 0.1206, 0.879, 0.3483], ["Si", 0.3794, 0.6282, 0.3501], ["Si", 0.6274, 0.3783, 0.3524], ["Si", 0.8802, 0.1303, 0.3502], ["Si", 0.6201, 0.8731, 0.3555], ["Si", 0.8688, 0.6184, 0.3559], ["Si", 0.0035, 0.254, 0.3117], ["Si", 0.2537, 0.0031, 0.3119], ["Si", 0.9925, 0.745, 0.3139], ["Si", 0.2498, 0.5, 0.3135], ["Si", 0.5023, 0.2523, 0.3133], ["Si", 0.7493, 0.9976, 0.3148], ["Si", 0.5025, 0.7552, 0.312], ["Si", 0.7515, 0.4999, 0.3128], ["Si", 0.125, 0.125, 0.2735], ["Si", 0.375, 0.375, 0.2735], ["Si", 0.125, 0.625, 0.2735], ["Si", 0.375, 0.875, 0.2735], ["Si", 0.625, 0.125, 0.2735], ["Si", 0.875, 0.375, 0.2735], ["Si", 0.625, 0.625, 0.2735], ["Si", 0.875, 0.875, 0.2735], ["Si", 0.0, 0.0, 0.2344], ["Si", 0.25, 0.25, 0.2344], ["Si", 0.0, 0.5, 0.2344], ["Si", 0.25, 0.75, 0.2344], ["Si", 0.5, 0.0, 0.2344], ["Si", 0.75, 0.25, 0.2344], ["Si", 0.5, 0.5, 0.2344], ["Si", 0.75, 0.75, 0.2344], ["Si", 0.125, 0.375, 0.1953], ["Si", 0.375, 0.125, 0.1953], ["Si", 0.125, 0.875, 0.1953], ["Si", 0.375, 0.625, 0.1953], ["Si", 0.625, 0.375, 0.1953], ["Si", 0.875, 0.125, 0.1953], ["Si", 0.625, 0.875, 0.1953], ["Si", 0.875, 0.625, 0.1953], ["Si", 0.0, 0.25, 0.1563], ["Si", 0.25, 0.0, 0.1563], ["Si", 0.0, 0.75, 0.1563], ["Si", 0.25, 0.5, 0.1563], ["Si", 0.5, 0.25, 0.1563], ["Si", 0.75, 0.0, 0.1563], ["Si", 0.5, 0.75, 0.1563], ["Si", 0.75, 0.5, 0.1563], ["Si", 0.125, 0.125, 0.1172], ["Si", 0.375, 0.375, 0.1172], ["Si", 0.125, 0.625, 0.1172], ["Si", 0.375, 0.875, 0.1172], ["Si", 0.625, 0.125, 0.1172], ["Si", 0.875, 0.375, 0.1172], ["Si", 0.625, 0.625, 0.1172], ["Si", 0.875, 0.875, 0.1172], ["Si", 0.9999, 0.9972, 0.0767], ["Si", 0.2529, 0.2506, 0.0764], ["Si", 0.0021, 0.4977, 0.0798], ["Si", 0.2511, 0.757, 0.0768], ["Si", 0.4909, 0.0052, 0.0769], ["Si", 0.7503, 0.2508, 0.0783], ["Si", 0.5059, 0.4953, 0.0768], ["Si", 0.7509, 0.7483, 0.0767], ["Si", 0.132, 0.3857, 0.0394], ["Si", 0.3663, 0.1256, 0.0328], ["Si", 0.1282, 0.8828, 0.0342], ["Si", 0.3802, 0.6253, 0.0403], ["Si", 0.6384, 0.3751, 0.0357], ["Si", 0.8757, 0.1292, 0.0392], ["Si", 0.6195, 0.8794, 0.0402], ["Si", 0.8784, 0.6123, 0.0389], ["Si", 0.0036, 0.2638, 0.0025], ["Si", 0.2027, 0.0464, 0.9855], ["Si", 0.048, 0.6963, 0.0074], ["Si", 0.2203, 0.5499, 0.0017], ["Si", 0.5233, 0.2344, 0.9984], ["Si", 0.7238, 0.0243, 0.0017], ["Si", 0.4937, 0.7572, 0.0], ["Si", 0.8016, 0.4585, 0.9933], ["O", 0.5692, 0.3712, 0.5871], ["O", 0.7099, 0.1792, 0.4224], ["O", 0.3515, 0.8831, 0.3994], ["Pr", 0.6493, 0.5855, 0.4843], ["Pr", 0.5063, 0.8786, 0.9199], ["Pr", 0.1898, 0.9106, 0.7469], ["N", 0.8769, 0.335, 0.5995], ["N", 0.1635, 0.056, 0.8104], ["Pr", 0.4769, 0.0891, 0.7429], ["O", 0.0392, 0.5247, 0.4356], ["N", 0.9838, 0.9639, 0.6993], ["O", 0.6403, 0.4586, 0.8799], ["Pr", 0.0313, 0.2152, 0.576], ["Pr", 0.702, 0.3315, 0.6442], ["N", 0.5525, 0.7163, 0.5257], ["N", 0.4184, 0.2732, 0.7792], ["O", 0.4916, 0.6431, 0.7082], ["Pr", 0.298, 0.6039, 0.8348], ["Pr", 0.5033, 0.7771, 0.7639], ["N", 0.229, 0.9979, 0.9391], ["O", 0.9113, 0.5539, 0.7309], ["Pr", 0.8406, 0.4031, 0.9026], ["O", 0.9649, 0.8745, 0.9058], ["N", 0.5062, 0.9656, 0.7992], ["Pr", 0.5285, 0.2316, 0.4588], ["O", 0.306, 0.2932, 0.4264], ["O", 0.3723, 0.385, 0.8818], ["Pr", 0.9576, 0.0672, 0.9326], ["Pr", 0.766, 0.2486, 0.7455], ["Pr", 0.3193, 0.9459, 0.8394], ["O", 0.1785, 0.7635, 0.8667], ["O", 0.9086, 0.8154, 0.6083], ["O", 0.2646, 0.5527, 0.9565], ["Pr", 0.5219, 0.3218, 0.8358], ["N", 0.7331, 0.7458, 0.4389], ["O", 0.2757, 0.8597, 0.6075], ["Pr", 0.2721, 0.5128, 0.4419], ["Pr", 0.8665, 0.1264, 0.4725], ["Pr", 0.7175, 0.5959, 0.7032], ["N", 0.4403, 0.6978, 0.8873], ["O", 0.4711, 0.3011, 0.9598], ["O", 0.0901, 0.5425, 0.6509], ["Pr", 0.9643, 0.842, 0.5431], ["Pr", 0.3866, 0.3597, 0.542], ["Pr", 0.9579, 0.7605, 0.4336], ["N", 0.9681, 0.2942, 0.7753], ["N", 0.3659, 0.1697, 0.5113], ["N", 0.732, 0.5458, 0.6382], ["O", 0.1441, 0.1254, 0.4038], ["Pr", 0.4484, 0.448, 0.7396], ["N", 0.3963, 0.9047, 0.7175], ["O", 0.0905, 0.0209, 0.5404], ["O", 0.0824, 0.6414, 0.5615], ["Pr", 0.3371, 0.1988, 0.9173], ["Pr", 0.8507, 0.8458, 0.7556], ["O", 0.6198, 0.1227, 0.9848], ["O", 0.1641, 0.4934, 0.7886], ["Pr", 0.3885, 0.7716, 0.6661], ["N", 0.3894, 0.6, 0.6045], ["O", 0.0089, 0.7186, 0.4907], ["O", 0.2321, 0.2946, 0.5873], ["O", 0.2, 0.7143, 0.4237], ["Pr", 0.2705, 0.4502, 0.635], ["Pr", 0.8072, 0.7517, 0.9407], ["N", 0.8724, 0.3587, 0.4127], ["Pr", 0.7372, 0.3252, 0.543], ["Pr", 0.9787, 0.792, 0.8461], ["Pr", 0.198, 0.7775, 0.9327], ["Pr", 0.6179, 0.9086, 0.4938], ["O", 0.7326, 0.8104, 0.7004], ["O", 0.8553, 0.9509, 0.815], ["O", 0.493, 0.5102, 0.4311], ["O", 0.3217, 0.9013, 0.5227], ["O", 0.2612, 0.5101, 0.5052], ["Pr", 0.3019, 0.7045, 0.5519], ["Pr", 0.646, 0.6462, 0.8461], ["O", 0.2675, 0.4259, 0.7016], ["Pr", 0.4754, 0.5216, 0.9278], ["O", 0.8815, 0.5864, 0.8584], ["O", 0.1922, 0.7575, 0.6921], ["O", 0.9811, 0.9785, 0.4286], ["Pr", 0.0555, 0.1657, 0.6869], ["N", 0.9068, 0.2068, 0.8868], ["N", 0.6351, 0.3825, 0.7102], ["O", 0.6783, 0.1425, 0.5009], ["O", 0.3116, 0.7731, 0.7933], ["O", 0.6864, 0.0569, 0.7263], ["O", 0.2177, 0.1219, 0.7272], ["O", 0.9424, 0.2753, 0.5149], ["O", 0.3851, 0.8239, 0.9754], ["Pr", 0.9527, 0.505, 0.794], ["O", 0.6929, 0.823, 0.8862], ["O", 0.7025, 0.2082, 0.8127], ["N", 0.9028, 0.3509, 0.9754], ["O", 0.7163, 0.7038, 0.7842], ["O", 0.7793, 0.957, 0.9634], ["Pr", 0.7838, 0.9874, 0.672], ["O", 0.5621, 0.391, 0.5027], ["Pr", 0.278, 0.0249, 0.4738], ["Pr", 0.6, 0.5964, 0.5863], ["Pr", 0.0785, 0.8628, 0.6431], ["Pr", 0.0078, 0.5142, 0.5109], ["O", 0.5891, 0.7138, 0.9656], ["Pr", 0.925, 0.5583, 0.6076], ["Pr", 0.2029, 0.2564, 0.779], ["O", 0.4886, 0.5433, 0.8058], ["O", 0.0098, 0.7087, 0.9614], ["O", 0.025, 0.7478, 0.778], ["O", 0.7514, 0.527, 0.9542], ["O", 0.8272, 0.9314, 0.5008], ["O", 0.8445, 0.1984, 0.6807], ["Pr", 0.6565, 0.0207, 0.8411], ["Pr", 0.2762, 0.0405, 0.5728], ["N", 0.1023, 0.1675, 0.9781], ["Pr", 0.1171, 0.5772, 0.7177], ["Pr", 0.9538, 0.1413, 0.8247], ["N", 0.4653, 0.0744, 0.8819], ["N", 0.8036, 0.5342, 0.5348], ["O", 0.1012, 0.076, 0.6268], ["N", 0.4904, 0.0138, 0.4441]]}, "structure_after_r2scan": {"lattice_angstrom": [[10.88, 0.0, 0.0], [0.0, 10.88, 0.0], [0.0, 0.0, 34.808]], "sites_fractional": [["Si", 0.0301, 0.0261, 0.391], ["Si", 0.24, 0.2297, 0.3902], ["Si", 0.977, 0.4597, 0.3976], ["Si", 0.2638, 0.7649, 0.3856], ["Si", 0.4721, 0.9718, 0.401], ["Si", 0.7686, 0.2649, 0.3911], ["Si", 0.5422, 0.5414, 0.3879], ["Si", 0.7057, 0.6973, 0.3931], ["Si", 0.124, 0.3722, 0.3525], ["Si", 0.3835, 0.1187, 0.3529], ["Si", 0.1215, 0.877, 0.3496], ["Si", 0.3804, 0.6234, 0.3499], ["Si", 0.6266, 0.3759, 0.3525], ["Si", 0.8795, 0.1257, 0.3523], ["Si", 0.6248, 0.8722, 0.3565], ["Si", 0.8756, 0.6154, 0.3536], ["Si", 0.0001, 0.2499, 0.3126], ["Si", 0.2528, 0.0018, 0.3126], ["Si", 0.9949, 0.7463, 0.3133], ["Si", 0.2493, 0.4984, 0.3133], ["Si", 0.501, 0.2504, 0.3137], ["Si", 0.7497, 0.9972, 0.3152], ["Si", 0.5035, 0.7552, 0.313], ["Si", 0.7507, 0.4978, 0.3127], ["Si", 0.125, 0.125, 0.2735], ["Si", 0.375, 0.375, 0.2735], ["Si", 0.125, 0.625, 0.2735], ["Si", 0.375, 0.875, 0.2735], ["Si", 0.625, 0.125, 0.2735], ["Si", 0.875, 0.375, 0.2735], ["Si", 0.625, 0.625, 0.2735], ["Si", 0.875, 0.875, 0.2735], ["Si", 0.0, 0.0, 0.2344], ["Si", 0.25, 0.25, 0.2344], ["Si", 0.0, 0.5, 0.2344], ["Si", 0.25, 0.75, 0.2344], ["Si", 0.5, 0.0, 0.2344], ["Si", 0.75, 0.25, 0.2344], ["Si", 0.5, 0.5, 0.2344], ["Si", 0.75, 0.75, 0.2344], ["Si", 0.125, 0.375, 0.1953], ["Si", 0.375, 0.125, 0.1953], ["Si", 0.125, 0.875, 0.1953], ["Si", 0.375, 0.625, 0.1953], ["Si", 0.625, 0.375, 0.1953], ["Si", 0.875, 0.125, 0.1953], ["Si", 0.625, 0.875, 0.1953], ["Si", 0.875, 0.625, 0.1953], ["Si", 0.0, 0.25, 0.1563], ["Si", 0.25, 0.0, 0.1563], ["Si", 0.0, 0.75, 0.1563], ["Si", 0.25, 0.5, 0.1563], ["Si", 0.5, 0.25, 0.1563], ["Si", 0.75, 0.0, 0.1563], ["Si", 0.5, 0.75, 0.1563], ["Si", 0.75, 0.5, 0.1563], ["Si", 0.125, 0.125, 0.1172], ["Si", 0.375, 0.375, 0.1172], ["Si", 0.125, 0.625, 0.1172], ["Si", 0.375, 0.875, 0.1172], ["Si", 0.625, 0.125, 0.1172], ["Si", 0.875, 0.375, 0.1172], ["Si", 0.625, 0.625, 0.1172], ["Si", 0.875, 0.875, 0.1172], ["Si", 0.0015, 0.9958, 0.0777], ["Si", 0.2521, 0.2502, 0.0767], ["Si", 0.0006, 0.4992, 0.08], ["Si", 0.253, 0.7552, 0.0771], ["Si", 0.4915, 0.0048, 0.0773], ["Si", 0.7459, 0.2552, 0.079], ["Si", 0.5041, 0.4981, 0.0767], ["Si", 0.748, 0.7501, 0.0766], ["Si", 0.1342, 0.3888, 0.0406], ["Si", 0.3655, 0.1242, 0.0338], ["Si", 0.1268, 0.8777, 0.0356], ["Si", 0.3818, 0.6284, 0.039], ["Si", 0.6338, 0.3778, 0.0356], ["Si", 0.868, 0.1231, 0.0435], ["Si", 0.6159, 0.8791, 0.0395], ["Si", 0.876, 0.6148, 0.0396], ["Si", 0.9952, 0.2639, 0.0081], ["Si", 0.1945, 0.0417, 0.9902], ["Si", 0.0496, 0.6916, 0.0078], ["Si", 0.2211, 0.5501, 0.0017], ["Si", 0.5232, 0.2311, 0.9993], ["Si", 0.7264, 0.0228, 0.0024], ["Si", 0.4924, 0.7608, 0.9969], ["Si", 0.7993, 0.4609, 0.9948], ["O", 0.5627, 0.3506, 0.5873], ["O", 0.7008, 0.1864, 0.4247], ["O", 0.3608, 0.8715, 0.3969], ["Pr", 0.6449, 0.5893, 0.4872], ["Pr", 0.5156, 0.8371, 0.911], ["Pr", 0.2007, 0.9188, 0.7374], ["N", 0.8706, 0.3203, 0.5999], ["N", 0.1513, 0.0623, 0.8035], ["Pr", 0.471, 0.1021, 0.7348], ["O", 0.0449, 0.5196, 0.4352], ["N", 0.9665, 0.9365, 0.697], ["O", 0.6266, 0.4298, 0.879], ["Pr", 0.0213, 0.2074, 0.5711], ["Pr", 0.691, 0.3181, 0.6426], ["N", 0.5319, 0.7111, 0.5287], ["N", 0.3975, 0.2683, 0.7725], ["O", 0.4845, 0.6359, 0.7059], ["Pr", 0.2875, 0.6156, 0.8235], ["Pr", 0.5145, 0.7917, 0.7529], ["N", 0.2078, 0.006, 0.9425], ["O", 0.8878, 0.5733, 0.737], ["Pr", 0.8273, 0.3961, 0.9008], ["O", 0.978, 0.8671, 0.9095], ["N", 0.4687, 0.9782, 0.788], ["Pr", 0.5157, 0.2322, 0.462], ["O", 0.3033, 0.2937, 0.4271], ["O", 0.3668, 0.339, 0.8812], ["Pr", 0.9701, 0.066, 0.9327], ["Pr", 0.7593, 0.2363, 0.7456], ["Pr", 0.3048, 0.9436, 0.8305], ["O", 0.1751, 0.763, 0.8631], ["O", 0.8936, 0.7864, 0.6014], ["O", 0.2607, 0.5515, 0.9565], ["Pr", 0.5064, 0.3084, 0.8288], ["N", 0.7546, 0.7143, 0.4383], ["O", 0.2496, 0.8404, 0.6053], ["Pr", 0.278, 0.5103, 0.4434], ["Pr", 0.8415, 0.1082, 0.4733], ["Pr", 0.702, 0.5751, 0.7013], ["N", 0.4443, 0.6657, 0.8785], ["O", 0.4702, 0.2888, 0.9595], ["O", 0.0453, 0.5908, 0.6517], ["Pr", 0.9467, 0.8473, 0.5404], ["Pr", 0.3776, 0.3536, 0.5453], ["Pr", 0.972, 0.7466, 0.4349], ["N", 0.9538, 0.2855, 0.7749], ["N", 0.3556, 0.1724, 0.5123], ["N", 0.7104, 0.5331, 0.6375], ["O", 0.1419, 0.1217, 0.4059], ["Pr", 0.4261, 0.4453, 0.734], ["N", 0.4075, 0.9173, 0.7029], ["O", 0.0937, 0.0117, 0.5323], ["O", 0.093, 0.5801, 0.5667], ["Pr", 0.3594, 0.1559, 0.9162], ["Pr", 0.8609, 0.8179, 0.757], ["O", 0.6238, 0.1231, 0.9866], ["O", 0.1662, 0.4819, 0.782], ["Pr", 0.3759, 0.7538, 0.6608], ["N", 0.3697, 0.5876, 0.6029], ["O", 0.0245, 0.716, 0.4949], ["O", 0.2157, 0.2813, 0.5889], ["O", 0.2055, 0.7102, 0.4246], ["Pr", 0.2082, 0.4691, 0.6261], ["Pr", 0.8103, 0.7499, 0.9443], ["N", 0.8724, 0.3592, 0.4102], ["Pr", 0.7305, 0.3221, 0.5416], ["Pr", 0.9548, 0.7773, 0.8496], ["Pr", 0.1855, 0.7856, 0.9289], ["Pr", 0.5649, 0.9222, 0.5068], ["O", 0.7078, 0.7883, 0.7095], ["O", 0.8629, 0.9386, 0.8153], ["O", 0.4962, 0.5103, 0.4318], ["O", 0.3425, 0.9082, 0.5265], ["O", 0.2633, 0.5051, 0.5059], ["Pr", 0.2966, 0.6983, 0.5489], ["Pr", 0.6344, 0.6203, 0.8437], ["O", 0.2418, 0.4437, 0.693], ["Pr", 0.4499, 0.4857, 0.9202], ["O", 0.8721, 0.5616, 0.8565], ["O", 0.193, 0.7555, 0.6927], ["O", 0.9785, 0.9697, 0.4313], ["Pr", 0.028, 0.1367, 0.6764], ["N", 0.9293, 0.212, 0.887], ["N", 0.6179, 0.365, 0.7111], ["O", 0.659, 0.1454, 0.5044], ["O", 0.3093, 0.772, 0.7824], ["O", 0.6877, 0.0332, 0.7374], ["O", 0.1989, 0.1221, 0.716], ["O", 0.9269, 0.2605, 0.5118], ["O", 0.3875, 0.8215, 0.9693], ["Pr", 0.9557, 0.4936, 0.7956], ["O", 0.7107, 0.7872, 0.8861], ["O", 0.6844, 0.1924, 0.8111], ["N", 0.8931, 0.3431, 0.9814], ["O", 0.6873, 0.76, 0.7948], ["O", 0.7929, 0.9594, 0.9656], ["Pr", 0.7565, 0.9649, 0.6791], ["O", 0.5527, 0.3964, 0.5049], ["Pr", 0.2551, 0.0288, 0.4792], ["Pr", 0.5761, 0.5732, 0.5858], ["Pr", 0.0579, 0.8253, 0.6413], ["Pr", 0.0067, 0.5049, 0.5107], ["O", 0.5975, 0.7139, 0.9665], ["Pr", 0.8959, 0.5573, 0.6031], ["Pr", 0.1815, 0.2504, 0.7689], ["O", 0.4845, 0.5238, 0.8001], ["O", 0.0159, 0.6973, 0.9618], ["O", 0.0213, 0.7158, 0.7875], ["O", 0.7662, 0.5294, 0.9543], ["O", 0.7928, 0.9296, 0.5072], ["O", 0.8175, 0.1747, 0.6807], ["Pr", 0.6433, 0.9895, 0.8255], ["Pr", 0.2578, 0.0298, 0.5765], ["N", 0.08, 0.1489, 0.9904], ["Pr", 0.1012, 0.5827, 0.7174], ["Pr", 0.9509, 0.1308, 0.8245], ["N", 0.4659, 0.0252, 0.8764], ["N", 0.8023, 0.5304, 0.5338], ["O", 0.0715, 0.0456, 0.6175], ["N", 0.4778, 0.0087, 0.4474]]}, "definitions": "The barrier for holes is the channel's valence edge less the insulator's, and that for electrons is the insulator's conduction edge less the channel's. By our own rule, the glass's valence edge passes over one filled level for every 20 anions, which in oxides usually puts it 0.2 to 0.7 eV under the highest, and with nitrogen can put it further. Its conduction edge passes over up to as many empty levels that are spread over fewer than ten atoms.", "run_times": ["r²SCAN and HSE06 on the channel's crystal in our DFT code (8 atoms): 26 s on 16 vCPUs (Intel Xeon).", "melt, quench and vibrations of the glass with PET-MAD, 6 runs (92 atoms): 752 to 1,828 s each on 4 vCPUs (AMD EPYC, Intel Xeon).", "r²SCAN relaxation of the glass in our DFT code, 6 runs (92 atoms): 438 to 1,367 s each on 16 vCPUs (AMD EPYC, Intel Xeon).", "levels of the glass in our DFT code, once with HSE06 and twice with dielectric-dependent PBE0, 6 runs (92 atoms): 256 to 872 s each on 16 vCPUs (AMD EPYC, Intel Xeon).", "melt and quench of the insulator on the channel with PET-MAD, 10 runs (208 atoms): 530 to 1,343 s each on 16 vCPUs (AMD EPYC, Intel Xeon).", "r²SCAN relaxation of the stack in our DFT code, 10 runs (208 atoms): 172 to 524 s each on 16 vCPUs (AMD EPYC, Intel Xeon)."]}